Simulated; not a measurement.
{"formula": "LaSc2MgCu4", "space_group": "R-3m", "property": "optical response and colour of a metal", "method": {"name": "r²SCAN", "program": "dft", "known_error": "In our tests on 21 metals, its reflectance near 633 nm missed the measured one by 4 percentage points in the median, but by 19 to 28 in copper, TiN and AuAl₂, and in an earlier test by 38 in VN."}, "notes": ["The spectrum is that of independent particles, without local fields or spin–orbit coupling. The free electrons' damping isn't calculated, but taken as 0.1 eV. The transitions between bands are smeared by 0.1 eV, and their lifetimes, which would smooth peaks and dips, are left out.", "A reflectance is a flat surface's at normal incidence, and the colour is that of its mirror reflection in daylight. They and ε are means over polarisations. The film is free-standing and has that mean ε, and the sunlight is AM1.5G. The sphere is far smaller than the wavelength, and a value for a range is a mean over photon energy.", "r²SCAN puts the filled d bands of Cu too high, so any transitions from them begin too low, in a true metal by some tenths of an eV. r²SCAN misplaces the f levels of La, so the transitions from or to them are unreliable.", "The lowest plasmon is taken as the first energy at which ε₁ rises through zero with an ε₂ under 2, or under 5 if that zero is sharp. The strongest peak of energy loss can lie far higher. Over 8 eV ε₁ often grazes zero, so the plasmon can be many eV wide, and another zero could have counted. Its energy hasn't been tested against measurement."], "values": {"unscreened_plasma_energy_of_free_electrons_eV": 3.25, "least_unscreened_plasma_energy_over_polarisations_eV": 3.18, "polarisation_of_plasmon_and_onset": "none, as they are those of the mean ε", "lowest_plasmon_eV": 12.19, "interband_onset_eV": null, "reflectance_percent": {"450 nm": 45, "550 nm": 56, "633 nm": 57, "650 nm": 60}, "permittivity_at_633_nm": {"ε1": -6.1, "ε2": 11}, "interband_ε2": {"0.5 eV": 80, "0.75 eV": 56, "1 eV": 49, "1.25 eV": 35, "1.5 eV": 24, "2 eV": 11, "3 eV": 8.8, "5 eV": 7.2}, "plasmonic_quality_−ε1/ε2_at_633_nm": 0.56, "colour_CIELAB": {"L*": 79, "a*": -2, "b*": 9, "C*": 9}, "sunlight_absorbed_by_an_opaque_piece_percent": 38, "daylight_through_a_10_nm_film_percent": 38, "width_of_hyperbolic_range_eV": 0.0, "absorption_of_a_small_sphere_in_water_um2_per_um3": {"400 to 700 nm": 26, "700 to 1350 nm": 4.6}, "mean_interband_ε2_from_800_to_2500_nm": 47}, "structure": {"cell": {"a": 4.556, "c": 25.467}, "sites": [["La", "3a", 0, 0, 0], ["Sc", "6c", 0, 0, 0.2342], ["Mg", "3b", 0, 0, 0.5], ["Cu", "6c", 0, 0, 0.1205], ["Cu", "6c", 0, 0, 0.4014]], "relaxed_in": "r²SCAN", "starting_structure": "a calculated one from the Alexandria database"}, "ground_state": {"method": "r²SCAN", "program": "dft", "energy_above_hull_meV_per_atom": 86, "magnetic_order": "none"}, "notes_on_the_results": {"notes": ["The free electrons' plasma energy is 3.25 eV (3.2 across c and 3.4 along c). The mean ε₁ first rises through zero at 4.65 eV, but with an ε₂ of 6.6 that is too damped to count as a plasmon. The lowest zero that is sharp, or has little loss, is the plasmon at 12.19 eV.", "The mean ε₂ of the transitions between bands is already over 1 at 0.3 eV, the lowest energy that is looked at, so no onset is given. A clear window, in which it stays under 1 just above the plasmon, is looked for only where the plasmon lies under 5 eV.", "At 633 nm, by axis, ε is −3.4 + 10i across c and −12 + 13i along c. Depending on the polarisation, it reflects 51% across c and 69% along c, a contrast of 18 points.", "The absorption of a small sphere of it in water has no strong, clear peak between 0.5 and 5 eV, but rises to 59 μm² per μm³ by 5 eV. The sphere's plasmon needs ε₁ near −3.5 and a small ε₂.", "From 4.52 eV to 5.55 eV, ε₁ is negative for one polarisation and positive for another, and that is the widest of several such stretches. But to count as hyperbolic it has to be larger in size than ε₂ in both, and no such range is 0.05 eV wide. Within that stretch it comes nearest at 4.92 eV, where ε is 0.94 + 7.2i across c and −1.4 + 6.5i along c."]}, "run_times": {"this_property": ["r²SCAN single point with independent-particle optics (8 atoms, 400 k-points, 127 bands, k·p interpolation between the k-points): 60 s on 4 vCPUs (AMD EPYC)."]}}